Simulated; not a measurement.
{"formula": "CaLaFe2O6", "space_group": "Pmn2_1", "property": "surface energy and band edges", "of": {"face": "(0 0 1)", "terminations": ["2 O, with O at 0.77 Å beneath it as cut", "2 O, with O at 0.91 Å beneath it as cut"]}, "method": {"name": "r²SCAN on a slab, with HSE06 for the band edges that are marked so", "program": "dft", "known_error": "Magnets with a gap are untested, and on ten faces of other crystals ionisation energies were on average 0.8 eV too low in r²SCAN and 0.4 eV off in HSE06, and up to 1.7 and 1.1 too low."}, "notes": ["The slab was started in the crystal's magnetic order, and no other was tried at the face.", "The moments are sizes, for each element's outermost atoms, however deep those lie. Each is within a sphere whose radius is about 0.4 of its atom's shortest bond, so a change in that bond at the face changes the value by that alone.", "The cut breaks 9.5 Fe–O (1.90 to 1.92 Å), 9.5 La–O (2.45 to 2.99 Å) and 7.1 Ca–O (2.36 to 2.58 Å) bonds per nm², besides 2.4 Ca–O (3.10 Å) contacts, for the two new faces together.", "The slab's two sides differ, so its energy and stress are their means, and any pair of numbers is in the order of the terminations.", "The slab's atoms weren't shaken in DFT, so any distortion that orders the orbitals at the face may have been missed. In our tests with a U on six faces whose ions have a choice of orbitals, shaking lowered two surface energies, by 12 and 23%.", "The slab is bare and stoichiometric. A learned potential (PET-OMat) chose its cut and starting positions, from which r²SCAN relaxed it, with its middle held. A reconstruction may have been missed.", "The remaining notes are on the crystal's structure and ground state.", "r²SCAN can choose the wrong magnetic order, or give one to a crystal that really has none."], "caution": "Some of these results are doubtful; see the notes after them.", "structure": {"cell": {"a": 7.607, "b": 5.527, "c": 5.417}, "sites": [["Ca", "2a", 0, 0.2043, 0], ["La", "2a", 0, 0.7161, 0.4844], ["Fe", "4b", 0.2474, 0.2486, 0.4889], ["O", "2a", 0, 0.2618, 0.5691], ["O", "2a", 0, 0.7604, 0.9335], ["O", "4b", 0.2115, 0.4534, 0.2109], ["O", "4b", 0.2174, 0.9611, 0.2662]], "relaxed_in": "r²SCAN", "starting_structure": "a calculated one from the Materials Project", "slab": {"atoms": 120, "thickness_A": 16.3, "surface_cell": {"a": 9.4, "b": 9.4, "gamma": 108.0}}}, "values": {"mean_surface_energy_J_per_m2": 1.14, "ionisation_energy_eV": [5.21, 5.2], "electron_affinity_eV": [4.95, 4.94], "ionisation_energy_hse06_eV": [6.15, 6.1], "electron_affinity_hse06_eV": [5.19, 5.13], "mean_tensile_surface_stress_averaged_over_directions_N_per_m": 1.9, "outer_atoms_move_out_from_slab_middle_A": [{"O": -0.28}, {"O": -0.24}], "moment_within_spheres_of_topmost_atoms_μB": [{"Fe": 2.93}, {"Fe": {"least": 3.03, "greatest": 3.41}}], "their_moment_within_spheres_in_the_crystal_μB": [{"Fe": 3.42}, {"Fe": 3.42}]}, "ground_state": {"method": "r²SCAN", "program": "dft", "energy_above_hull_meV_per_atom": 5, "magnetic_order": "antiferromagnetic"}, "notes_on_the_results": {"notes": ["In r²SCAN+U (U = 2.5 eV on Fe) the crystal is a metal. Here it's relaxed and cut without the U, which our slabs keep only for closed shells, or for magnets with a clear gap. The slab's d or f electrons may still have settled in other orbitals than the crystal's, which isn't checked directly.", "The remaining notes are on the crystal's structure and ground state.", "In its magnetic order, a distortion strains the crystal by up to 0.2% and shifts atoms by up to 0.04 Å, which is averaged out in the structure that is given.", "Without a U, the gap in r²SCAN of a compound with moments on an open d shell can be several times too narrow."]}, "run_times": {"this_property": ["The learned potential PET-OMat, first guess at the structure, which DFT may not use (40 atoms): 10 s on 4 vCPUs (AMD EPYC).", "The learned potential PET-OMat, screening and relaxations of candidate slabs, 4 runs: from 1.9 min (at most 96 atoms, 1 face) to 8.2 min (at most 200 atoms, 8 faces) on 16 vCPUs (AMD EPYC), summing to 15 min.", "r²SCAN relaxation in a fixed cell, 6 runs (9 k-points, spin-polarised, cell with vacuum): from 2.1 min (80 atoms, 8 steps) to 16 min (120 atoms, 7 steps) on 16 vCPUs, summing to 53 min.", "r²SCAN single point, 16 runs (spin-polarised): from 32 s (40 atoms, 63 k-points) to 16 min (40 atoms, 441 k-points) on 16 vCPUs, summing to 80 min.", "r²SCAN single point, 2 runs (120 atoms, 49 k-points, spin-polarised, cell with vacuum): 14 to 16 min each on 32 vCPUs (Intel Xeon).", "r²SCAN single point with band energies, 5 runs (spin-polarised): from 37 s (40 atoms, 16 k-points, bands at 1 k-point) to 8.3 min (120 atoms, 12 k-points, bands at 14 k-points, cell with vacuum) on 16 vCPUs, summing to 22 min.", "HSE06 single point with band energies, 2 runs (40 atoms, 16 k-points, bands at 6 k-points, spin-polarised): 2.7 to 5.7 min each on 32 vCPUs (Intel Xeon).", "PBEsol+U single point, 2 runs (40 atoms, 9 k-points, spin-polarised): 39 to 54 s each on 4 vCPUs (Intel Xeon).", "PBEsol+U search for the lowest filling of the orbitals (40 atoms, 9 k-points, spin-polarised, light settings): 59 s on 4 vCPUs (Intel Xeon).", "HSE06 single point, 3 runs (80 atoms, spin-polarised, cell with vacuum): from 3.1 min (4 k-points) to 17 min (9 k-points) on 16 vCPUs, summing to 24 min.", "Together these used 72 vCPU-hours.", "These runs were for 4 cuts of its faces together."]}}